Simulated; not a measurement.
{"formula": "Ti5NbRu4", "space_group": "P4/mmm", "property": "orbital make-up of the electronic states", "method": {"name": "r²SCAN, with Löwdin's projections of the states", "program": "our DFT code", "known_error": "In our tests on 61 crystals, our DFT code and VASP agreed within 0.05 eV on a centre and 1 point on a share nine times in ten, but another choice of orbitals often changes a share by 10 to 60% of itself, and typically moves a centre by 0.1 eV, or by 0.3 for an early metal's d and 0.7 for a metal's p."}, "notes": ["Our DFT code projects the states on free atoms' orbitals, made orthogonal by Löwdin's method, and our own script averages over energy, so counts and shares are approximate.", "A shell's centre is the mean energy of the middle 80% of its filled states, over all its element's atoms, and its marks are the means around their 10% and 90% points. Its count includes its share of the bonds, so a formally empty shell has one too.", "Energies are from the Fermi level, and states are counted down to −12 eV, or −17 for Ti 3d and Nb 4d. A shell may have gaps between its marks, so its centre is a mean and needn't be a level. Weight in a distant band can pull a mark far out, and the centre too.", "Densities of states are of both spins, and are converged to about 5%, except beside narrow peaks and in dips. Those at the Fermi level are averaged over about 0.1 eV, so beside a steep edge they take in its tail.", "The rest of the states lies in shells that aren't named, such as most elements' outer s, or in no orbital, as between the atoms. Most metals' empty p shells aren't projected on, so their neighbours' counts and shares take in part of that weight."], "structure": {"cell": {"a": 3.07, "c": 15.937}, "sites": [["Ti", "1a", 0, 0, 0], ["Ti", "2g", 0, 0, 0.1925], ["Ti", "2g", 0, 0, 0.3839], ["Nb", "1d", 0.5, 0.5, 0.5], ["Ru", "2h", 0.5, 0.5, 0.0963], ["Ru", "2h", 0.5, 0.5, 0.2893]], "relaxed_in": "r²SCAN", "starting_structure": "a calculated one from the Alexandria database"}, "values": {"filled_shells": {"Ti 3d": {"electrons_per_atom": 2.8, "centre_eV": -2.39, "lower_mark_eV": -4.3, "upper_mark_eV": -0.6}, "Nb 4d": {"electrons_per_atom": 4.4, "centre_eV": -1.77, "lower_mark_eV": -3.4, "upper_mark_eV": -0.5}, "Ru 4d": {"electrons_per_atom": 7.4, "centre_eV": -2.96, "lower_mark_eV": -4.4, "upper_mark_eV": -1.5}}, "states_at_the_fermi_level_per_eV_per_atom": 0.49, "mean_states_per_eV_per_atom_in_ranges_from_the_fermi_level": {"−1.5 to 0 eV": 0.72, "−0.3 to 0 eV": 0.42, "0 to 0.3 eV": 0.48, "0 to 1.5 eV": 1.12}, "shares_at_the_fermi_level_percent": {"Ti 3d": 51, "Nb 4d": 18, "Ru 4d": 12, "the rest": 19}, "states_at_the_fermi_level_per_eV_per_atom_of_its_element": {"Ti 3d": 0.51, "Nb 4d": 0.9, "Ru 4d": 0.14}}, "ground_state": {"method": "r²SCAN", "program": "our DFT code", "energy_above_hull_meV_per_atom": 16, "magnetic_order": "none"}, "notes_on_the_results": {"notes": ["Within 1.5 eV of the Fermi level the density of states, per eV and atom and averaged over about 0.1 eV, is highest (2.13) at +1.15 eV. Within 1.5 eV of the Fermi level it is lowest (0.39) at −0.25 eV."]}, "run_times": {"this_property": ["Our DFT code, r²SCAN single point with density of states (10 atoms, 432 k-points, 2,205-point k-mesh for the density of states): 20 s on 16 vCPUs (AMD EPYC)."]}}